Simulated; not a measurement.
{"formula": "HoIr2", "space_group": "Fd-3m", "property": "electric field gradients and quadrupole couplings", "method": {"name": "r²SCAN", "program": "our DFT code", "known_error": "These runs use's own PAW data, which differ from the ground state's."}, "notes": ["The gradients are for atoms at rest. Vzz is the tensor's principal value of largest size. A coupling is the size of eQVzz/h, for the isotope's tabulated quadrupole moment Q (Stone, IAEA, INDC(NDS)-0833, 2021).", "Spin–orbit coupling is left out, which can move the gradients at and beside Ir. In our tests it moved some heavy elements' by next to nothing, and Bi's in Bi₂Se₃ by over half.", "In our tests on five metals of lanthanides with 4f in the core, each relaxed in both codes, our DFT code's and VASP's gradients at atoms other than the lanthanide and Pt differed by up to a quarter, and small ones and their asymmetries by more.", "Any hyperfine field from the 4f moments of Ho is left out.", "The remaining notes are on the crystal's structure and ground state.", "Ho is calculated as trivalent, with its 4f electrons held in the core, so their moment and levels are left out. Its PAW file is pslibrary's, regenerated with an added f projector that was set by agreement with VASP.", "The ground state's values with spin–orbit coupling are our DFT code's without it, plus the changes that VASP finds in r²SCAN, since our DFT code can't add it with our PAW files that hold 4f electrons in the core."], "structure": {"origin_choice": 2, "cell": {"a": 7.507}, "sites": [["Ho", "8a", 0.125, 0.125, 0.125], ["Ir", "16d", 0.5, 0.5, 0.5]], "relaxed_in": "r²SCAN", "starting_structure": "a measured one from the Crystallography Open Database"}, "values": {"sites": {"Ho": {"Vzz_1e21_V_per_m2": 0.0}, "Ir": {"Vzz_1e21_V_per_m2": -22.2, "asymmetry": 0.0, "Vzz_axis": "along ⟨111⟩", "isotope": "191Ir", "quadrupole_coupling_size_MHz": 438, "highest_NQR_line_MHz": 219}}}, "ground_state": {"method": "r²SCAN", "program": "our DFT code", "energy_above_hull_meV_per_atom": 0, "magnetic_order_without_4f_moments": "none"}, "notes_on_the_results": {"notes": ["Among the atoms of Ir, Vzz lies along 4 different directions.", "By Löwdin's projections in our DFT code, Ir's d orbitals hold 7.97 electrons, and dxy + dx²−y² − (dxz + dyz)/2 − dz² is +0.25, with z along the axis of Vzz. These counts move charge from anions to cations, so they compare only between sites with like neighbours, and to about 0.03 electron. A positive imbalance makes Vzz more positive, but uneven p orbitals, which aren't counted, often outweigh it.", "The gradient at Ir is less sure than the known error says.", "The remaining notes are on the crystal's structure and ground state.", "Spin–orbit coupling takes the ground state's density of states at the Fermi level from 0.52 to 0.64 per eV per atom."]}, "run_times": {"this_property": ["Our DFT code, r²SCAN single point with electric field gradients (6 atoms, 16×16×16 k-mesh): 21 s on 4 vCPUs (Intel Xeon).", "Our DFT code, r²SCAN single point with electric field gradients on a coarser k-mesh as a check (6 atoms, 12×12×12 k-mesh): 30 s on 4 vCPUs (Intel Xeon).", "Our DFT code, r²SCAN single point (6 atoms, 1,024 k-points): 8 s on 4 vCPUs (AMD EPYC).", "Together these used 3.9 vCPU-minutes."]}}